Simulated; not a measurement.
{"material": "amorphous Ge₁₅Se₆₈Te₁₇", "family": "selector and phase-change alloys", "design": {"base": "Se", "second": "Te", "second_percent": 17, "third": "Ge", "third_percent": 15, "fourth": null, "fourth_percent": 0}, "nominal_atomic_percent": {"Ge": 15.0, "Se": 68.0, "Te": 17.0}, "method": "A learned potential (a NEP) cooled 6 melts of about 100 atoms (starting temperature 1200 K) at 0.7 K/ps, under 0.3 GPa, and another, PET-MAD, annealed them. r²SCAN+rVV10 then relaxed each glass's atoms and volume at 0 K. The melts were cooled under a load, which was chosen to bring six trial glasses near their measured densities. So fast a quench leaves more disorder than a real glass has, and the composition may really crystallise or unmix. VASP then calculated the cells in r²SCAN+rVV10 at one k-point, without spin. A cell counts as relaxed if no force is over 0.15 eV/Å. A learned potential proposes how the ions follow a strain or a field, and directions in which it slides are pinned. That can leave one cell's modulus a fifth too high. The moduli are Voigt's averages, an upper bound. Neighbours are counted within 0.4 Å of the sum of their covalent radii but not across four-membered rings, and their means are over the atoms. The mean bond length averages each kind of bond's median. The formation energy is from the elements' crystals and molecules, whose runs had their own cutoff and k-meshes, with no correction. The electrons' responses are plain r²SCAN's. The spectrum is of independent electrons on a finer mesh, with the empty bands raised by HSE06's shift. Tauc's line is fitted where α is 100,000 to 400,000 per cm. The index is at 1550 nm, from that spectrum alone. The index leaves out the defects' absorption, below the Tauc gap or under 0.25 eV in r²SCAN. A nearly gapless cell's index can be a fifth from the others'.", "check_against_measurements": {"summary": "Against measurements on chalcogenide films and glasses, this method's mean error, and its root-mean-square error in a change, were: density 3% low and 4% (32 cases, and 1 with no value); Young's modulus 14% low and 20% (32 cases); index 7% high and 11% (18 cases); dielectric constant κ 4% high and 24% (8 cases, and 2 with no value); Tauc gap 22% low and 29% (27 cases). Over amorphous materials of all sorts, they were 1% high and 2% for 50 bond lengths, and 1% high and 13% for 53 coordination numbers. Between like materials the Tauc gap did no better than predicting no change. There were too few cases to judge dielectric constant κ. No formation energy or thermal conductivity was compared.", "properties": {"density": {"bar": "met", "least_change_taken_as_resolved": "10%"}, "Young's modulus": {"bar": "missed, with an error in a change of 20%, against a bar of 13% and 44% for predicting no change", "least_change_taken_as_resolved": "22%"}, "refractive index": {"bar": "missed, with an error in a change of 11%, against a bar of 3.5% and 22% for predicting no change", "least_change_taken_as_resolved": "13%"}, "mean bond length": {"bar": "missed, with an error in a change of 2.7% among films, against a bar of 2% and 22% for predicting no change", "least_change_taken_as_resolved": "4%"}, "mean coordination number": {"bar": "missed, with an error in a change of 13% (15% among films), against a bar of 10% and 69% for predicting no change", "least_change_taken_as_resolved": "17%"}}, "failed": {"Tauc gap, between like materials": "an error in a change of 29%, against a bar of 9% and 24% for predicting no change"}}, "remarks": ["Tauc's line is fitted to the cells' mean r²SCAN spectrum of independent electrons, raised by that much, where α is 100,000 to 400,000 cm⁻¹."], "density_g_per_cm3": {"mean": 4.509, "standard_error": 0.021, "cells": 6}, "youngs_modulus_gpa": {"mean": 15.179, "standard_error": 0.371, "cells": 6}, "refractive_index": {"mean": 2.841, "standard_error": 0.014, "cells": 4}, "static_dielectric_constant": {"mean": 11.581, "standard_error": 1.104, "cells": 3}, "tauc_gap_ev": {"mean": 1.354, "standard_error": 0.007, "cells": 4}, "mean_coordination": {"mean": 2.337, "standard_error": 0.011, "cells": 6}, "mean_bond_length_angstrom": {"mean": 2.443, "standard_error": 0.002, "cells": 6}, "formation_energy_ev_per_atom": {"mean": -0.042, "standard_error": 0.003, "cells": 6}, "reuss_lower_bound_on_youngs_modulus_gpa": 12.924, "neighbours": {"Ge": {"Se": {"number": 3.956, "median_distance_angstrom": 2.386}, "Te": {"number": 0.044, "median_distance_angstrom": 2.613}}, "Se": {"Ge": {"number": 0.873, "median_distance_angstrom": 2.386}, "Se": {"number": 0.711, "median_distance_angstrom": 2.365}, "Te": {"number": 0.412, "median_distance_angstrom": 2.569}}, "Te": {"Ge": {"number": 0.039, "median_distance_angstrom": 2.613}, "Se": {"number": 1.647, "median_distance_angstrom": 2.569}, "Te": {"number": 0.549, "median_distance_angstrom": 2.795}}}, "spectrum": {"note": "Near and below the gap it includes the defect states that so fast a quench leaves.", "photon_energy_ev": [0.4, 0.9, 1.4, 1.9, 2.4, 2.9, 3.4, 3.9, 4.4], "epsilon_2": [0.0, 1.049, 0.547, 2.583, 6.052, 8.253, 8.78, 8.031, 6.615]}, "notes_on_the_results": {"remarks": ["Cell 3 gave no response to a field. Its ε∞ was very uneven or far too large, as a level in the gap can make it, and is left out.", "HSE06's highest filled and lowest empty levels at Γ, which may be a defect's, lie 0.57, 1.52, 0.57, 1.60 eV apart in the cells. It puts the six levels on each side of the gap 0.49 eV further apart, on average, than r²SCAN does.", "The cells' own indices are 2.873, 2.806, 2.840, 2.844, and those cells' mean density is 4.511 g/cm³."]}, "run_times": ["melt and quench on a learned NEP in LAMMPS, and an anneal on PET-MAD-S 1.6, 6 runs (100 atoms): 635 to 1,607 s each on 4 vCPUs (AMD EPYC, Intel Xeon).", "r²SCAN+rVV10 relaxation in VASP, 6 runs (100 atoms): 881 to 2,766 s each on 16 vCPUs (AMD EPYC).", "r²SCAN response to a field in VASP, 4 runs (100 atoms): 2,688 to 4,163 s each on 16 vCPUs (AMD EPYC).", "r²SCAN+rVV10 force constants in VASP, 4 runs (100 atoms): 516 to 1,715 s each on 16 vCPUs (AMD EPYC, Intel Xeon).", "r²SCAN+rVV10 elastic constants in VASP, 6 runs (100 atoms): 985 to 2,025 s each on 16 vCPUs (AMD EPYC).", "HSE06 levels in VASP, 4 runs (100 atoms): 237 to 325 s each on 16 vCPUs (AMD EPYC).", "r²SCAN optical spectrum in VASP, 4 runs (100 atoms): 636 to 1,397 s each on 16 vCPUs (AMD EPYC)."]}